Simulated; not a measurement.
{"formula": "Ta4MoC4", "space_group": "I4/m", "property": "orbital make-up of the electronic states", "method": {"name": "r²SCAN, with Löwdin's projections of the states", "program": "our DFT code", "known_error": "In our tests on 61 crystals, our DFT code and VASP agreed within 0.05 eV on a centre and 1 point on a share nine times in ten, but another choice of orbitals often changes a share by 10 to 60% of itself, and typically moves a centre by 0.1 eV, or by 0.3 for an early metal's d and 0.7 for a metal's p."}, "notes": ["Our DFT code projects the states on free atoms' orbitals, made orthogonal by Löwdin's method, and our own script averages over energy, so counts and shares are approximate.", "A shell's centre is the mean energy of the middle 80% of its filled states, over all its element's atoms, and its marks are the means around their 10% and 90% points. Its count includes its share of the bonds, so a formally empty shell has one too.", "Energies are from the Fermi level, and states are counted down to −17 eV. A shell may have gaps between its marks, so its centre is a mean and needn't be a level. Weight in a distant band can pull a mark far out, and the centre too.", "Densities of states are of both spins, and are converged to about 5%, except beside narrow peaks and in dips. Those at the Fermi level are averaged over about 0.1 eV, so beside a steep edge they take in its tail.", "The rest of the states lies in shells that aren't named, such as most elements' outer s, or in no orbital, as between the atoms. Most metals' empty p shells aren't projected on, so their neighbours' counts and shares take in part of that weight.", "These states are calculated without spin–orbit coupling, which would split Ta 5d."], "structure": {"cell": {"a": 6.94, "c": 4.446}, "sites": [["Ta", "8h", 0.1938, 0.3929, 0], ["Mo", "2a", 0, 0, 0], ["C", "8h", 0.0986, 0.6996, 0]], "relaxed_in": "r²SCAN", "starting_structure": "a calculated one from the Alexandria database"}, "values": {"filled_shells": {"Ta 5d": {"electrons_per_atom": 3.8, "centre_eV": null, "lower_mark_eV": null, "upper_mark_eV": -1.1}, "Mo 4d": {"electrons_per_atom": 5.2, "centre_eV": -2.99, "lower_mark_eV": -7.6, "upper_mark_eV": -0.5}, "C 2p": {"electrons_per_atom": 3.3, "centre_eV": -5.11, "lower_mark_eV": -7.2, "upper_mark_eV": -2.7}}, "states_at_the_fermi_level_per_eV_per_atom": 0.24, "mean_states_per_eV_per_atom_in_ranges_from_the_fermi_level": {"−1.5 to 0 eV": 0.34, "−0.3 to 0 eV": 0.28, "0 to 0.3 eV": 0.21, "0 to 1.5 eV": 0.36}, "shares_at_the_fermi_level_percent": {"Ta 5d": 46, "Mo 4d": 34, "C 2p": 16, "the rest": 4}, "states_at_the_fermi_level_per_eV_per_atom_of_its_element": {"Ta 5d": 0.25, "Mo 4d": 0.73, "C 2p": 0.086}}, "ground_state": {"method": "r²SCAN", "program": "our DFT code", "energy_above_hull_meV_per_atom": 0, "magnetic_order": "none"}, "notes_on_the_results": {"notes": ["Part of Ta 5d lies far down, among the s bands, which pull its lower mark down to −10.4 eV, and can pull its centre too, which comes out at −4.57 eV, so neither is given as a value.", "Within 1.5 eV of the Fermi level the density of states, per eV and atom and averaged over about 0.1 eV, is highest (0.49) at −0.90 eV. It stays above half of that from −1.88 to −0.03 eV. Within 1.5 eV of the Fermi level it is lowest (0.20) at +0.15 eV."]}, "run_times": {"this_property": ["Our DFT code, r²SCAN single point with density of states (9 atoms, 10×10×10 k-mesh, 18×18×18 k-mesh for the density of states): 23 s on 16 vCPUs (AMD EPYC)."]}}